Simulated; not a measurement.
{"formula": "Cs3AgMg2Cl8", "space_group": "P-3m1", "property": "band gap", "method": {"name": "HSE06, without phonons or spin–orbit coupling, but for the values that name the coupling", "program": "dft"}, "values": {"band_gap_eV": 5.21, "gap_type": "indirect, but nearly direct", "valence_top_at": "A", "conduction_bottom_at": "Γ", "least_direct_gap_eV": 5.23, "least_direct_gap_at": "Γ", "band_gap_with_spin_orbit_eV": 5.17}, "structure": {"cell": {"a": 7.236, "c": 9.545}, "sites": [["Cs", "1a", 0, 0, 0], ["Cs", "2d", "1/3", "2/3", 0.3767], ["Ag", "1b", 0, 0, 0.5], ["Mg", "2d", "1/3", "2/3", 0.7918], ["Cl", "2d", "1/3", "2/3", 0.0306], ["Cl", "6i", 0.1648, 0.8352, 0.6864]], "relaxed_in": "r²SCAN+rVV10", "starting_structure": "a calculated one from the Alexandria database"}, "ground_state": {"method": "r²SCAN+rVV10", "program": "dft", "energy_above_hull_meV_per_atom": 59, "band_gap_eV": 4.21, "magnetic_order": "none"}, "notes_on_the_results": {"notes": ["The gap with spin–orbit coupling is HSE06's, less the 0.04 eV that the coupling takes from the gap in r²SCAN on this structure."], "on_the_method": {"known_error": "In our tests on ten ionic halides to which it gave 4 to 6 eV, HSE06 was 1.1 to 2.6 eV narrower than the measured band gap."}}, "run_times": {"this_property": ["HSE06 single point with band energies (14 atoms, 18 k-points, bands at 2 k-points): 28 s on 16 vCPUs (Intel Xeon).", "r²SCAN single point, 2 runs (14 atoms): 12 s (36 k-points) and 35 s (100 k-points) on 4 vCPUs (Intel Xeon).", "r²SCAN single point with band energies, 2 runs (14 atoms, 36 k-points): 8 s (bands at 11 k-points) and 30 s (bands at 24 k-points) on 4 vCPUs.", "r²SCAN+SOC single point with band energies (14 atoms, 36 k-points, with a search for the band edges over many further k-points): 23 s on 16 vCPUs (Intel Xeon).", "Together these used 19 vCPU-minutes.", "Of these, the runs added for a study of the band edges with spin–orbit coupling (methods run: r²SCAN, r²SCAN+SOC) used 12 vCPU-minutes.", "A calculation may also rest on runs that weren't added for it."]}}